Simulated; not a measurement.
{"formula": "La2InGa3", "space_group": "Fmmm", "property": "electric field gradients and quadrupole couplings", "method": {"name": "r²SCAN", "program": "dft", "known_error": "In our tests on 74 crystals, 83 quadrupole couplings of various elements lay typically 10% from the measured ones, and within 25% four times in five, though small ones can be far off."}, "notes": ["The gradients are for atoms at rest. Vzz is the tensor's principal value of largest size. A coupling is the size of eQVzz/h, for the isotope's tabulated quadrupole moment Q (Stone, IAEA, INDC(NDS)-0833, 2021). A site's number counts its element's sites in the structure's order.", "Spin–orbit coupling is left out, which can move the gradients at and beside In. In our tests it moved some heavy elements' by next to nothing, and Bi's in Bi₂Se₃ by over half."], "caution": "Some of these results are doubtful; see the notes after them.", "values": {"sites": {"La1": {"Vzz_1e21_V_per_m2": 4.11, "asymmetry": 0.28, "isotope": "139La", "quadrupole_coupling_size_MHz": 20.4, "highest_NQR_line_MHz": 4.35}, "La2": {"Vzz_1e21_V_per_m2": 3.36, "asymmetry": 0.39, "isotope": "139La", "quadrupole_coupling_size_MHz": 16.7, "highest_NQR_line_MHz": 3.53}, "In": {"Vzz_1e21_V_per_m2": -2.38, "asymmetry": 0.13, "isotope": "115In", "quadrupole_coupling_size_MHz": 44.3, "highest_NQR_line_MHz": 7.38}, "Ga1": {"Vzz_1e21_V_per_m2": -0.53, "asymmetry": 0.54, "Vzz_axis": "along a", "isotope": "69Ga", "quadrupole_coupling_size_MHz": 2.18, "highest_NQR_line_MHz": 1.14}, "Ga2": {"Vzz_1e21_V_per_m2": 0.47, "asymmetry": 0.99, "isotope": "69Ga", "quadrupole_coupling_size_MHz": 1.94, "highest_NQR_line_MHz": 1.12}}}, "structure": {"cell": {"a": 8.832, "b": 9.037, "c": 15.28}, "sites": [["La", "8f", 0.25, 0.25, 0.25], ["La", "8h", 0, 0.2485, 0], ["In", "8i", 0, 0, 0.3337], ["Ga", "8i", 0, 0, 0.1614], ["Ga", "16n", 0.2423, 0, 0.0806]], "relaxed_in": "r²SCAN", "starting_structure": "a calculated one from the Alexandria database"}, "ground_state": {"method": "r²SCAN", "program": "dft", "energy_above_hull_meV_per_atom": 27, "magnetic_order": "none"}, "notes_on_the_results": {"notes": ["At Ga2, a coarser mesh of k-points changes the gradient by 12%.", "By Löwdin's projections, Ga1's p orbital along the axis of Vzz holds 0.76 electrons, and the two across it 0.81 each on average; Ga2's p orbital along the axis of Vzz holds 0.76 electrons, and the two across it 0.81 each on average. These counts move charge from anions to cations, so they compare only between sites with like neighbours, and to about 0.03 electron. In our tests an imbalance of under 0.2 electron followed the gradient poorly.", "At La1, La2 and In, a coarser mesh of k-points may change the gradient by up to a quarter, or by 0.04 × 10²¹ V/m² where it is small.", "Where the asymmetry is near 1, Vzz's sign and axis say little."]}, "run_times": {"this_property": ["r²SCAN single point with electric field gradients, 2 runs (12 atoms): 13 s (288 k-points) and 27 s (600 k-points) on 16 vCPUs (AMD EPYC).", "r²SCAN single point (12 atoms, 288 k-points): 19 s on 16 vCPUs (AMD EPYC).", "Together these used 16 vCPU-minutes."]}}